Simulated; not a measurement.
{"material": "I4₁md NbP(001) on P-62m Pd₂Ge(10-11)", "family": "joints between two conductors", "design": {"substrate": "Pd2Ge", "film": "NbP", "fit": 1}, "method": "One abrupt interface between two stoichiometric slabs in vacuum, at 0 K, with the film strained to the substrate. Indices are on the axes of each space group's standard setting. Each crystal was relaxed beforehand in r²SCAN+rVV10 in VASP. The learned potential PET-MAD ranked its faces and endings, and with D3 chose the arrangement, and but for magnetic metals and some other magnets set the film's thinning and inner displacements and each slab's far face, which DFT holds as they are. On earlier builds of our DFT code (PAW, 480 eV, dipole correction), r²SCAN+rVV10 first relaxed up to 6 Å on each side of the interface, and the same atoms of each slab alone, for up to three pairs of endings. The reported pair is the one that then had the highest work of separation less the cost of its two cuts, which is the potential's less what the bare slabs gain in DFT. The (001) of NbP is cut with its metal outermost. Wherever its bare slab's outer plane isn't yet wholly of P, the method starts that slab again with its outer bilayer slid and turned over, so that each Nb lies over an atom of P in the next bilayer, and each P over one of Nb. The film is then joined to the substrate again. PET-MAD, with D3, tries 48 placings of the two relaxed slabs as rigid bodies, and r²SCAN+rVV10 relaxes the best. That cell ends 0.07 J/m² above the first, so the first is reported. In the reported joined cell, NbP's outer plane is still wholly of Nb. The other bare slab is the search's own, and may not be its lowest.", "check_against_measurements": {"summary": "The works were compared with published values for 30 pairs. The 6 pairs of solid elements, whose values rest on estimated surface energies, were 0.27 J/m² off (root mean square), but the 24 of a metal on a carbide, nitride or boride, mostly measured as liquid drops and then raised by 28% (the median by which the solid metals' calculated surface energies exceed their liquids' measured surface tensions), were 1.3 J/m² too high on average, and their differences hardly beat predicting none (1.15 against 1.26 J/m²). The work functions of 41 faces, nearly all of elements, were 0.31 eV off, and 0.11 eV too low on average. Works between other compounds, and the distance, are unchecked. About a fifth of the library was added after this comparison: most of its magnets, ordered alloys and semimetals, every crystal of over 24 atoms, and those with Pr, Nd or a noble gas.", "properties": {"work of separation": {"bar": "missed, with an error in a change of 1.18 J/m², against a bar of 0.45 and 1.44 for predicting no change", "least_change_taken_as_resolved": "1.45 J/m²"}, "contact potential": {"bar": "missed, with an error in a change of 0.41 eV, against a bar of 0.30 and 0.82 for predicting no change", "least_change_taken_as_resolved": "0.45 eV"}}}, "warnings": ["Nothing tests how far the two crystals would react in time, or whether this interface could be grown. Other faces, endings or oxygen contents can give very different values."], "caution": "Some of these results are doubtful; see the notes after them.", "substrate": {"formula": "Pd2Ge", "space_group": "P-62m", "lattice_lengths_A": [6.668, 6.668, 3.485], "face": "(10-11)", "cells_in_the_ending": 1, "outer_planes_before_relaxing": "Pd, Pd at 0.3 Å, PdGe at 0.9 Å, PdGe at 1.5 Å", "on_the_relaxed_bare_face": "each element's outermost atom lies at a depth of 0.0 Å for Pd and 0.8 Å for Ge", "bare_work_function_eV": 4.57}, "film": {"formula": "NbP", "space_group": "I4_1md", "lattice_lengths_A": [3.334, 3.334, 11.399], "face": "(001)", "cells_in_the_ending": 1, "outer_planes_before_relaxing": "Nb, P at 0.9 Å, Nb at 2.8 Å", "on_the_relaxed_bare_face": "each element's outermost atom lies at a depth of 0.0 Å for P and 0.9 Å for Nb", "note": "The lattice lengths are the unstrained crystal's, and the bare levels the strained film's.", "bare_work_function_eV": 4.59}, "fit": "4 cells of NbP(001) on 1 of Pd₂Ge(10-11), with [100] along [1-210], in 45.0 Å² and 76 atoms; the film is strained by +1.1% and +0.0% in the plane and −0.5% along its normal", "values": {"work_of_separation_J_per_m2": 2.23, "shortest_distance_across_A": null, "contact_potential_eV": 0.02}, "standard_errors": {"work_of_separation_J_per_m2": 0.05, "contact_potential_eV": 0.01}, "definitions": {"work_of_separation_J_per_m2": "The energy to part the interface into two relaxed slabs, with the film still strained.", "shortest_distance_across_A": "The shortest distance between an atom of the substrate and one of the film.", "contact_potential_eV": "The film's work function less the substrate's, on the bare faces that join.", "standard_errors": "Rough allowances for tied endings, a field in a slab, charge in r²SCAN's bands or a semimetal's gap on the k-mesh. They aren't statistical, and leave out the method's own error."}, "search": ["the learned potential PET-MAD, with D3's dispersion, relaxed 30 placings of 3 pairs of endings, and has a work of separation of 3.74 J/m² for this one, against its own bare slabs", "Pd₂Ge ends, before relaxing and in one cell of its face, in Pd, Pd at 0.3 Å, PdGe at 0.9 Å, PdGe at 1.5 Å", "NbP ends, before relaxing and in one cell of its face, in Nb, P at 0.9 Å, Nb at 2.8 Å"], "other_endings": ["ranked 0.12 J/m² behind, before the first pair was started again, was the pair with Pd₂Ge ending in Pd, PdGe at 0.6 Å, PdGe at 1.2 Å, PdGe at 1.8 Å", "ranked 0.30 J/m² behind, before the first pair was started again, was the pair with Pd₂Ge ending in PdGe, PdGe at 0.7 Å, PdGe at 1.3 Å, Pd at 1.9 Å", "only the first pair of endings was started again, so the others' values aren't given", "another pair of endings tied with the first, in that ranking or in the potential's alone"], "bonding": null, "structure": {"cell_A": [[6.668, 0.0, 0.0], [3.334, 6.745, 0.0], [0.0, 0.0, 38.4]], "symbols": "Pd Pd Ge Pd Ge Ge Pd Pd Pd Pd Pd Ge Pd Ge Ge Pd Pd Pd Pd Pd Ge Pd Ge Ge Pd Pd Pd Pd Pd Ge Pd Ge Ge Pd Pd Pd P Nb P Nb P Nb P Nb P Nb P Nb P Nb P Nb P Nb P Nb P Nb P Nb P Nb P Nb P Nb P Nb P Nb P Nb P Nb P Nb", "substrate_atoms": 36, "positions_from_the_learned_potential_A": [[7.98, 5.01, 6.81], [2.49, 2.5, 7.18], [6.76, 2.84, 7.25], [0.7, 0.4, 7.77], [3.39, 0.3, 7.45], [3.34, 4.6, 8.17], [5.72, 4.9, 8.36], [4.83, 2.26, 8.67], [8.43, 6.3, 9.2], [7.97, 3.49, 9.5], [2.52, 0.91, 9.83], [6.71, 1.18, 10.15], [4.06, 5.42, 10.63], [6.64, 5.43, 10.63], [3.34, 2.86, 11.08], [5.77, 3.18, 11.29], [4.63, 0.62, 11.81], [8.45, 4.5, 12.1], [1.31, 1.66, 12.42], [5.79, 5.8, 12.9], [3.32, 6.21, 13.04], [4.03, 3.64, 13.64], [6.67, 3.57, 13.59], [3.33, 1.08, 14.03], [5.73, 1.41, 14.41], [8.06, 5.5, 14.68], [1.78, 2.65, 15.11], [4.56, 6.57, 15.27], [5.81, 4.13, 15.88], [3.35, 4.43, 16.08], [4.06, 2.11, 16.9], [6.61, 1.99, 16.71], [6.74, 6.22, 16.72], [9.09, 6.5, 17.17], [8.18, 3.84, 17.68], [1.7, 0.75, 17.84], [4.91, 0.53, 31.59], [6.58, 2.22, 30.72], [8.24, 5.6, 28.78], [6.57, 0.54, 27.83], [6.57, 5.6, 25.94], [4.9, 0.54, 25.01], [3.23, 0.54, 23.11], [4.9, 2.23, 22.17], [4.87, 0.51, 20.32], [6.45, 2.2, 19.44], [1.57, 0.53, 31.59], [3.24, 2.22, 30.72], [4.91, 5.6, 28.78], [3.24, 0.54, 27.83], [3.23, 5.6, 25.94], [1.56, 0.54, 25.01], [6.56, 0.53, 23.11], [1.56, 2.22, 22.18], [1.56, 0.56, 20.3], [3.28, 2.27, 19.49], [8.24, 3.91, 31.59], [3.24, 5.59, 30.72], [1.57, 2.22, 28.78], [3.24, 3.91, 27.83], [6.57, 2.23, 25.94], [8.23, 3.91, 25.01], [6.56, 3.91, 23.12], [8.23, 5.58, 22.18], [8.2, 3.88, 20.27], [3.22, 5.58, 19.5], [4.91, 3.91, 31.59], [6.58, 5.59, 30.72], [4.91, 2.22, 28.78], [6.57, 3.91, 27.83], [3.23, 2.23, 25.94], [4.9, 3.91, 25.01], [3.23, 3.91, 23.11], [4.9, 5.6, 22.17], [4.92, 3.95, 20.27], [6.59, 5.59, 19.43]], "relaxed_positions_A": [[7.98, 5.01, 6.81], [2.49, 2.5, 7.18], [6.76, 2.84, 7.25], [0.7, 0.4, 7.77], [3.39, 0.3, 7.45], [3.34, 4.6, 8.17], [5.72, 4.9, 8.36], [4.83, 2.26, 8.67], [8.43, 6.3, 9.2], [7.97, 3.49, 9.5], [2.52, 0.91, 9.83], [6.71, 1.18, 10.15], [4.06, 5.42, 10.63], [6.64, 5.43, 10.63], [3.34, 2.86, 11.08], [5.77, 3.18, 11.29], [4.63, 0.62, 11.81], [8.45, 4.5, 12.1], [1.31, 1.66, 12.42], [5.79, 5.82, 12.91], [3.32, 6.21, 13.04], [4.04, 3.66, 13.64], [6.66, 3.59, 13.61], [3.32, 1.12, 14.01], [5.72, 1.43, 14.38], [8.07, 5.51, 14.69], [1.78, 2.67, 15.11], [4.53, 6.59, 15.29], [5.79, 4.15, 15.94], [3.33, 4.48, 16.08], [4.03, 2.11, 16.84], [6.62, 2.0, 16.69], [6.72, 6.25, 16.68], [9.04, 6.55, 17.25], [8.22, 3.82, 17.73], [1.72, 0.77, 17.86], [4.95, 0.48, 31.65], [6.62, 2.16, 30.78], [8.28, 5.54, 28.84], [6.62, 0.48, 27.88], [6.61, 5.54, 26.0], [4.94, 0.48, 25.07], [3.27, 0.48, 23.17], [4.94, 2.17, 22.24], [4.94, 0.43, 20.35], [6.45, 2.14, 19.41], [1.62, 0.48, 31.65], [3.29, 2.16, 30.78], [4.95, 5.54, 28.84], [3.28, 0.48, 27.88], [3.28, 5.54, 26.0], [1.61, 0.48, 25.07], [6.61, 0.48, 23.17], [1.61, 2.18, 22.22], [1.61, 0.53, 20.32], [3.37, 2.2, 19.47], [8.28, 3.85, 31.65], [3.29, 5.54, 30.78], [1.61, 2.17, 28.84], [3.28, 3.86, 27.88], [6.61, 2.17, 26.0], [8.27, 3.86, 25.07], [6.61, 3.85, 23.17], [8.28, 5.52, 22.21], [8.26, 3.83, 20.28], [3.36, 5.53, 19.48], [4.95, 3.85, 31.65], [6.62, 5.54, 30.78], [4.95, 2.17, 28.84], [6.62, 3.86, 27.88], [3.28, 2.17, 26.0], [4.94, 3.86, 25.07], [3.28, 3.85, 23.17], [4.94, 5.55, 22.23], [4.98, 3.89, 20.35], [6.6, 5.55, 19.39]], "largest_force_eV_per_A": 0.046}, "notes_on_the_results": {"warnings": ["Alone, the slab of NbP has rearranged, moving an atom of Nb by 2.0 Å. Its bare levels are that slab's, and the work is measured against it.", "The new slab is one more start, and not a search of the face's reconstructions, and the second joined cell is one more placing. A lower joined cell would have a higher work, and could have another line-up and dipole. The comparison with measurements had each search's own bare slabs and joined cell, so it doesn't test a work that is found this way.", "The pairs of endings were ranked before this one was started again, and another could come first if it were too. The standard errors don't allow for that.", "The two joined cells are within 0.15 J/m² of each other, so either may form."], "why_null": "Values of shortest_distance_across_A and bonding that aren't known to be sound are left out."}, "run_times": ["structure search with the learned potential PET-MAD and D3 (76 atoms): 180 s on 16 vCPUs (AMD EPYC).", "r²SCAN+rVV10 relaxation of a slab in our DFT code, 7 runs (36 to 76 atoms): 53 to 579 s each on 16 vCPUs (AMD EPYC, Intel Xeon).", "r²SCAN+rVV10 single point of a slab in our DFT code, 7 runs (36 to 76 atoms): 44 to 389 s each on 16 vCPUs (AMD EPYC, Intel Xeon).", "r²SCAN+rVV10 single point of a slab in our DFT code, 2 runs (76 atoms): 147 to 148 s each on 16 vCPUs (Intel Xeon).", "r²SCAN+rVV10 single point of a slab in our DFT code, 3 runs (36 to 40 atoms): 51 to 82 s each on 8 vCPUs (AMD EPYC, Intel Xeon).", "r²SCAN+rVV10 relaxation of a slab in our DFT code (40 atoms): 66 s on 8 vCPUs (AMD EPYC).", "search of a film's placings with the learned potential PET-MAD and D3 (76 atoms): 39 s on 16 vCPUs (Intel Xeon).", "r²SCAN+rVV10 relaxation of a slab in our DFT code (76 atoms): 250 s on 16 vCPUs (Intel Xeon)."]}